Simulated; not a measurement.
{"formula": "TiCuAl2", "space_group": "P4/mmm", "property": "relaxed structure and formation energy", "method": {"name": "r²SCAN", "program": "dft", "known_error": "On alloys and other crystals with few anions or none in our tests, it missed measured formation enthalpies by 0.05 eV per atom and volumes by 1.5% on average. Its competing phases and elements may have used any of our builds. Put on one zero, their energies agreed within 0.13 meV per atom in nine of ten, but about one magnetic run in fifty ended in another state."}, "notes": ["A learned potential took the relaxation's first steps, and DFT finished it. No distortion of lower symmetry was looked for, except any that an order of spins or orbitals brings, so the crystal may be unstable against one.", "The hull is built from a list of measured and predicted phases of these elements, in the same method. Most of those were relaxed by a learned potential and then loosely by DFT, which in a few left the potential's cell as it was.", "In our tests the cohesive energies of 22 transition metals missed by 0.4 eV per atom on average, and a compound carries its elements' errors in proportion.", "The states at the Fermi level are averaged over about 0.1 eV.", "The formation energy is relative to ω-Ti (lower in r²SCAN than its usual form), fcc Cu and fcc Al."], "structure": {"cell": {"a": 2.861, "c": 7.057}, "sites": [["Ti", "1a", 0, 0, 0], ["Cu", "1b", 0, 0, 0.5], ["Al", "2h", 0.5, 0.5, 0.2767]], "relaxed_in": "r²SCAN", "before_relaxation": {"source": "a calculated one from the Alexandria database", "space_group": "P4/mmm", "cell": {"a": 2.889, "c": 7.058}, "sites": [["Ti", "1a", 0, 0, 0], ["Cu", "1b", 0, 0, 0.5], ["Al", "2h", 0.5, 0.5, 0.2746]]}}, "values": {"formation_energy_eV_per_atom": -0.362, "energy_above_hull_meV_per_atom": 47, "cohesive_energy_eV_per_atom": 4.3, "band_gap_eV": 0.0, "states_at_fermi_level_per_eV_per_atom": 0.52, "unenhanced_sommerfeld_coefficient_mJ_per_K2_per_mol_of_atoms": 1.22, "density_g_per_cm3": 4.75, "volume_Å3_per_atom": 14.44, "magnetic_order": "none", "dimensions_of_bonding": 3, "is_polar": false, "nearest_neighbours_Å": {"Cu–Al": 2.56, "Ti–Al": 2.81}, "neighbours": {"Ti": "8 Al at 2.81 Å and 4 Ti at 2.86 Å [cuboctahedron]", "Cu": "8 Al at 2.56 Å and 4 Cu at 2.86 Å [distorted cuboctahedron]", "Al": "4 Cu at 2.56 Å, 4 Ti at 2.81 Å and 4 Al at 2.86 Å"}, "shortest_distances_of_other_pairs_Å": {"Ti–Cu": 3.53}, "lowest_mixture_of_other_formulas": [{"formula": "Ti2CuAl5", "space_group": "P4/mmm", "share_of_atoms": 0.5, "formation_energy_eV_per_atom": -0.44, "structure_is_from": "our own calculations"}, {"formula": "TiCuAl", "space_group": "Cmcm", "share_of_atoms": 0.338, "formation_energy_eV_per_atom": -0.401, "structure_is_from": "our own calculations"}, {"formula": "TiCu6Al6", "space_group": "Immm", "share_of_atoms": 0.163, "formation_energy_eV_per_atom": -0.312, "structure_is_by_analogy": true}], "energy_above_that_mixture_meV_per_atom": 44}, "notes_on_the_results": {"notes": ["The crystal lies 47 meV per atom above another structure of this formula, one from OQMD in space group P4/mmm too but with its atoms arranged differently. That structure has a formation energy of −0.410 eV per atom and 14.5 Å³ per atom, and is listed with 4 atoms in its primitive cell. On its own mesh of k-points, that structure's gap is zero in r²SCAN.", "No lower state came from starting with parallel or opposed spins."]}, "run_times": {"relaxation_and_ground_state": ["The learned potential PET-MAD, first guess at the structure, which DFT may not use (4 atoms): 15 s on 4 vCPUs (AMD EPYC).", "r²SCAN single point, 9 runs: from 6 s (4 atoms, 576 k-points, light settings) to 16 s (8 atoms, 288 k-points, spin-polarised, light settings) on 4 vCPUs (Intel Xeon), summing to 95 s.", "r²SCAN relaxation (4 atoms, 648 k-points, 5 steps): 10 s on 4 vCPUs (Intel Xeon).", "r²SCAN relaxation (4 atoms, 3,610 k-points, 4 steps): 17 s on 16 vCPUs (Intel Xeon).", "r²SCAN single point with band energies (4 atoms, 768 k-points, bands at 333 k-points): 11 s on 4 vCPUs (Intel Xeon).", "Together these used 13 vCPU-minutes."]}}